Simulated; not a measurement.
{"formula": "CsCeS2", "space_group": "R-3m", "property": "relaxed structure and formation energy", "method": {"name": "r²SCAN+rVV10", "program": "dft", "known_error": "On compounds with a large volume per atom in our tests, it missed measured formation enthalpies by 0.06 eV per atom and volumes by 1.7% on average."}, "notes": ["A learned potential took the relaxation's first steps, and DFT finished it. No distortion of lower symmetry was looked for, except any that an order of spins or orbitals brings, so the crystal may be unstable against one.", "The hull is built from a list of measured and predicted phases of these elements, in the same method. Most of those were relaxed by a learned potential and then loosely by DFT, which in a few left the potential's cell as it was.", "The formation energy is relative to bcc Cs, fcc Ce and orthorhombic S₈.", "r²SCAN leaves the 4f electron of trivalent Ce at the Fermi level, which can make an insulator a metal. A partly filled 4f shell has several states in r²SCAN, and a calculation can end in one that is up to 0.1 eV per atom above the lowest.", "Beside the open 4f shell of trivalent Ce, Eu or Yb, the gap in r²SCAN+rVV10 usually opens at the 4f levels, and was 4 to 8 times too narrow in our tests on five oxides.", "r²SCAN+rVV10 can choose the wrong magnetic order, or give one to a crystal that really has none.", "The moment on Ce is the spin alone, without the orbital moment, which opposes the spin and is usually larger."], "caution": "Some of these results are doubtful; see the notes after them.", "values": {"formation_energy_eV_per_atom": -2.13, "energy_above_hull_meV_per_atom": 0, "cohesive_energy_eV_per_atom": 4.95, "band_gap_eV": 0.65, "gap_is_direct": false, "least_direct_gap_eV": 0.66, "density_g_per_cm3": 4.44, "volume_Å3_per_atom": 31.5, "magnetic_order": "ferromagnetic", "kind_of_order_is_decided_in_this_method": false, "net_moment_μB_per_formula_unit": 1.0, "dimensions_of_bonding": 3, "is_polar": false, "nearest_neighbours_Å": {"Ce–S": 2.88, "Cs–S": 3.51}, "neighbours": {"Cs": "6 S at 3.51 Å", "Ce": "6 S at 2.88 Å [CeS₆ octahedron, angles 85 to 95°]", "S": "3 Ce at 2.88 Å and 3 Cs at 3.51 Å"}, "lowest_mixture_of_other_formulas": [{"formula": "Cs2Ce3S6", "space_group": "C2/m", "share_of_atoms": 0.458, "formation_energy_eV_per_atom": -2.113, "structure_is_from": "Alexandria"}, {"formula": "Ce3S4", "space_group": "I-43d", "share_of_atoms": 0.292, "formation_energy_eV_per_atom": -2.407, "structure_is_from": "the Materials Project"}, {"formula": "Cs2S", "space_group": "Pnma", "share_of_atoms": 0.25, "formation_energy_eV_per_atom": -1.279, "structure_is_from": "the Materials Project"}], "energy_above_that_mixture_meV_per_atom": -139}, "structure": {"cell": {"a": 4.258, "c": 24.072}, "sites": [["Cs", "3a", 0, 0, 0], ["Ce", "3b", 0, 0, 0.5], ["S", "6c", 0, 0, 0.2292]], "relaxed_in": "r²SCAN+rVV10", "before_relaxation": {"source": "a calculated one from the Materials Project", "space_group": "R-3m", "cell": {"a": 4.291, "c": 24.171}, "sites": [["Cs", "3a", 0, 0, 0], ["Ce", "3b", 0, 0, 0.5], ["S", "6c", 0, 0, 0.2286]]}}, "notes_on_the_results": {"notes": ["The lowest orders that were compared lie within 1 meV per magnetic atom of each other, so in this method the crystal would order only below about 10 K, if at all, unless other pairs of spins couple more strongly.", "Through its 6 S, Ce shares edges with 6 Ce. That count leaves out Cs.", "Another structure of this formula, one built by analogy with a form of CsNdS₂, in space group P6_3/mmc, lies 2 meV per atom below the crystal, which counts as a tie, and has nearly the same volume.", "The relaxed crystal is itself among the listed phases, one from the Materials Project, and the Materials Project or the COD lists a sample in its space group.", "The magnetic order is undecided, since the lowest states are too close to rank with confidence.", "The gap depends on the order: in r²SCAN+rVV10 and on the same k-points, another state, with opposed spins and no net moment, has a gap that is 0.05 eV wider.", "The band gap is indirect, from a point near k = (0.34, 0.34, 0) to the zone-boundary point k = (0, 0.5, 1). Both edges of the gap belong to the majority spin. The least direct gap within one spin lies at the zone-boundary point k = (0, 0.5, 1). Here k is in the reciprocal axes of the conventional cell."]}, "run_times": {"relaxation_and_ground_state": ["r²SCAN+rVV10 single point, 8 runs: from 5 s (4 atoms, 196 k-points, light settings) to 42 s (4 atoms, 512 k-points, spin-polarised) on 4 vCPUs, summing to 2.6 min.", "r²SCAN+rVV10 single point, 5 runs (spin-polarised): from 11 s (8 atoms, 100 k-points, light settings) to 64 s (16 atoms, 128 k-points) on 16 vCPUs (AMD EPYC), summing to 2.5 min.", "r²SCAN+rVV10 relaxation (4 atoms, 196 k-points, spin-polarised, 5 steps): 54 s on 4 vCPUs (AMD EPYC).", "r²SCAN+rVV10 single point with band energies (4 atoms, 512 k-points, bands at 151 k-points, spin-polarised): 23 s on 16 vCPUs (AMD EPYC).", "r²SCAN+rVV10 single point with band energies, 2 runs (4 atoms, 512 k-points, spin-polarised): 37 s (bands at 37 k-points) and 39 s (bands at 29 k-points) on 4 vCPUs (AMD EPYC).", "Together these used 65 vCPU-minutes."]}}